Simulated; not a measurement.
{"series": "added HX (1.5 per nm², or 1/3 for each (1×1) cell of the unreconstructed face), on Ge(110), with one H on each top Ge atom", "what_changes": "the halogen X", "about": "These values are gathered from the members' own records, and the series may have further members that aren't given here. A pair of members is compared in the methods that have both. The methods disagree on it if two put it in opposite orders, each by more than any stated margin, and it's otherwise too close to tell if one is within that margin. Signs are counted likewise. A percentage is null where the mean size is within the margin. Agreement between methods doesn't show that they're right.", "quantities": [{"quantity": "the mean energy of HX(g) → HX(surface, split or whole), in eV", "methods_and_checks": ["r²SCAN+rVV10, on the lowest structures that a search on learned potentials and DFT's relaxations found. A mean or a change counts from the starting surface. RPBE, rev-vdW-DF2 and HSE06 are single points on the r²SCAN+rVV10 structures and lattice, and of those only rev-vdW-DF2 has dispersion. The cell keeps the untreated lattice, so a modified layer can be strained. Energies have no zero-point, thermal or spin–orbit terms, and none is a barrier. Against measurements, r²SCAN+rVV10 overbound atoms on metals by a mean 12% of their bonds (28% for halogens), where RPBE erred by 5%, and its shifts of levels were off by 38%. Both missed our marks. No binding energy was checked on a semiconductor."], "members": [{"member": "F", "note": "Back bonds broken in the cell: 1. Added atoms that lie beneath a neighbour, other than H on N, O or a halogen: 0. Atoms other than H, N, O, S and halogens that lie over 1.2 Å from the starting places that they best match: 1 Ge (up to 1.4 Å). Still whole: 1 of the 2 HF. A whole HF that only dispersion holds didn't count, and might be lower.", "r²SCAN+rVV10": -0.17, "RPBE": 0.03, "rev-vdW-DF2": -0.15, "HSE06": -0.02}, {"member": "Cl", "note": "Back bonds broken in the cell: 2. Added atoms that lie beneath a neighbour: 0. Atoms other than H, N, O, S and halogens that lie over 1.2 Å from the starting places that they best match: 1 Ge (up to 3.9 Å; 1 lifted by over 1.5 Å, and at most 2.3). Still whole: 0 of the 2 HCl.", "r²SCAN+rVV10": -0.3, "RPBE": 0.08, "rev-vdW-DF2": -0.27, "HSE06": -0.07}], "agreement": {"margin": 0.03, "all methods": {"on_each_member's_sign": {"agree": 0, "disagree": 1, "too_close_to_tell": 1}, "on_each_pair's_order": {"agree": 0, "disagree": 1}}, "RPBE against r²SCAN+rVV10": {"on_each_member's_sign": {"agree": 0, "disagree": 1, "too_close_to_tell": 1}, "on_each_pair's_order": {"agree": 0, "disagree": 1}, "mean_difference": 0.29, "mean_absolute_difference_as_percent_of_the_mean_size": 123.4, "mean_absolute_difference_in_changes_between_members_as_percent_of_their_mean_size": 138.5}, "rev-vdW-DF2 against r²SCAN+rVV10": {"on_each_member's_sign": {"agree": 2, "disagree": 0}, "on_each_pair's_order": {"agree": 1, "disagree": 0}, "mean_difference": 0.025, "mean_absolute_difference_as_percent_of_the_mean_size": 10.6, "mean_absolute_difference_in_changes_between_members_as_percent_of_their_mean_size": 7.7}, "HSE06 against r²SCAN+rVV10": {"on_each_member's_sign": {"agree": 1, "disagree": 0, "too_close_to_tell": 1}, "on_each_pair's_order": {"agree": 1, "disagree": 0}, "mean_difference": 0.19, "mean_absolute_difference_as_percent_of_the_mean_size": 80.9, "mean_absolute_difference_in_changes_between_members_as_percent_of_their_mean_size": 61.5}}}, {"quantity": "the rise of the vacuum level over the slab's inside, in eV", "methods_and_checks": ["r²SCAN+rVV10, on the lowest structures that a search on learned potentials and DFT's relaxations found. A mean or a change counts from the starting surface. RPBE, rev-vdW-DF2 and HSE06 are single points on the r²SCAN+rVV10 structures and lattice, and of those only rev-vdW-DF2 has dispersion. The cell keeps the untreated lattice, so a modified layer can be strained. Energies have no zero-point, thermal or spin–orbit terms, and none is a barrier. Against measurements, r²SCAN+rVV10 overbound atoms on metals by a mean 12% of their bonds (28% for halogens), where RPBE erred by 5%, and its shifts of levels were off by 38%. Both missed our marks. No binding energy was checked on a semiconductor. A rebuilt layer's shift of levels depends on the structure that its search ended in, which all the methods share. In 76 such layers a second search moved it by a mean 22% (0.24 eV) in r²SCAN+rVV10, and by up to 2 eV, with a change of sign. It moved 78 plain overlayers' shifts by a mean 4%, and seven of those by 0.05 to 0.5 eV."], "members": [{"member": "F", "r²SCAN+rVV10": 0.63, "RPBE": 0.61, "rev-vdW-DF2": 0.62, "HSE06": 0.65}, {"member": "Cl", "r²SCAN+rVV10": 0.44, "RPBE": 0.42, "rev-vdW-DF2": 0.42, "HSE06": 0.46}], "agreement": {"margin": 0.03, "all methods": {"on_each_member's_sign": {"agree": 2, "disagree": 0}, "on_each_pair's_order": {"agree": 1, "disagree": 0}}, "RPBE against r²SCAN+rVV10": {"on_each_member's_sign": {"agree": 2, "disagree": 0}, "on_each_pair's_order": {"agree": 1, "disagree": 0}, "mean_difference": -0.02, "mean_absolute_difference_as_percent_of_the_mean_size": 3.7, "mean_absolute_difference_in_changes_between_members_as_percent_of_their_mean_size": 0.0}, "rev-vdW-DF2 against r²SCAN+rVV10": {"on_each_member's_sign": {"agree": 2, "disagree": 0}, "on_each_pair's_order": {"agree": 1, "disagree": 0}, "mean_difference": -0.015, "mean_absolute_difference_as_percent_of_the_mean_size": 2.8, "mean_absolute_difference_in_changes_between_members_as_percent_of_their_mean_size": 5.3}, "HSE06 against r²SCAN+rVV10": {"on_each_member's_sign": {"agree": 2, "disagree": 0}, "on_each_pair's_order": {"agree": 1, "disagree": 0}, "mean_difference": 0.02, "mean_absolute_difference_as_percent_of_the_mean_size": 3.7, "mean_absolute_difference_in_changes_between_members_as_percent_of_their_mean_size": 0.0}}}, {"quantity": "the energy to take off GeX₂(g), in eV", "methods_and_checks": ["r²SCAN+rVV10. Each value is one local removal from the lowest structure that a search found, with ligands from within 5 Å. What stays behind was only relaxed, so a value is an upper bound, and can jump by several eV between members with the atom that was within reach and how well its hole heals. All the methods share those structures, so their agreement doesn't make such a jump a trend in etching. None has been checked against a measurement. RPBE, rev-vdW-DF2 and HSE06 are single points on the r²SCAN+rVV10 structures and lattice, and of those only rev-vdW-DF2 has dispersion. The cell keeps the untreated lattice, so a modified layer can be strained. Energies have no zero-point, thermal or spin–orbit terms, and none is a barrier."], "members": [{"member": "F", "note": "Bonds cut: 2 Ge–Ge, 1 Ge–H and 1 F–H. It had 1 of its 2 ligands, and took 1 from other atoms.", "r²SCAN+rVV10": 1.0, "RPBE": 0.42, "rev-vdW-DF2": 0.78, "HSE06": 0.77}, {"member": "Cl", "note": "Bonds cut: 3 Ge–Ge, 1 Ge–H and 2 Ge–Cl. It had none of its 2 ligands, and took 2 from other atoms. With the rest in its lowest known form it would be 1.18 eV in r²SCAN+rVV10.", "r²SCAN+rVV10": 3.7, "RPBE": 1.8, "rev-vdW-DF2": 2.78, "HSE06": 3.15}], "agreement": {"margin": 0.03, "all methods": {"on_each_member's_sign": {"agree": 2, "disagree": 0}, "on_each_pair's_order": {"agree": 1, "disagree": 0}}, "RPBE against r²SCAN+rVV10": {"on_each_member's_sign": {"agree": 2, "disagree": 0}, "on_each_pair's_order": {"agree": 1, "disagree": 0}, "mean_difference": -1.24, "mean_absolute_difference_as_percent_of_the_mean_size": 52.8, "mean_absolute_difference_in_changes_between_members_as_percent_of_their_mean_size": 48.9}, "rev-vdW-DF2 against r²SCAN+rVV10": {"on_each_member's_sign": {"agree": 2, "disagree": 0}, "on_each_pair's_order": {"agree": 1, "disagree": 0}, "mean_difference": -0.57, "mean_absolute_difference_as_percent_of_the_mean_size": 24.3, "mean_absolute_difference_in_changes_between_members_as_percent_of_their_mean_size": 25.9}, "HSE06 against r²SCAN+rVV10": {"on_each_member's_sign": {"agree": 2, "disagree": 0}, "on_each_pair's_order": {"agree": 1, "disagree": 0}, "mean_difference": -0.39, "mean_absolute_difference_as_percent_of_the_mean_size": 16.6, "mean_absolute_difference_in_changes_between_members_as_percent_of_their_mean_size": 11.9}}}]}